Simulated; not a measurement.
{"formula": "HfTi2NiPd3As4", "space_group": "Pm", "property": "plasma frequency and Fermi velocity", "method": {"name": "r²SCAN", "program": "The DFT code and BoltzTraP2 26.3.1", "known_error": "In our tests on 28 metals, its plasma frequencies missed the measured ones by 13% in the median and were mostly too high, most of all in the magnets Fe and FeSn, at 1.7 and 2.6 times the measured."}, "notes": ["BoltzTraP2 interpolated the bands from 819 irreducible k-points. The sums over the Fermi surface are at 300 K, without spin–orbit coupling. The plasma frequency is Drude's, unscreened. All electrons are taken to have one mean free path λ, which isn't calculated. Correlations that make electrons heavier are left out."], "caution": "Some of these results are doubtful; see the notes after them.", "values": {"plasma_frequency_eV": 1.0, "rms_fermi_velocity_1e5_m_per_s": 2.24, "resistivity_times_mean_free_path_1e-16_ohm_m2": 116, "lowest_plasma_frequency_eV": 0.8, "highest_plasma_frequency_eV": 1.11, "resistivity_times_mean_free_path_along_best_axis_1e-16_ohm_m2": 87.0, "resistivity_times_mean_free_path_along_worst_axis_1e-16_ohm_m2": 187}, "structure": {"cell": {"a": 6.404, "b": 3.773, "c": 7.554, "beta": 92.29}, "sites": [["Hf", "1a", 0, 0, 0], ["Ti", "1a", 0.4986, 0, 0.1255], ["Ti", "1b", 0.9193, 0.5, 0.628], ["Ni", "1b", 0.3053, 0.5, 0.875], ["Pd", "1a", 0.1006, 0, 0.381], ["Pd", "1a", 0.5955, 0, 0.7408], ["Pd", "1b", 0.8221, 0.5, 0.2529], ["As", "1a", 0.2025, 0, 0.698], ["As", "1a", 0.6811, 0, 0.4313], ["As", "1b", 0.2393, 0.5, 0.1867], ["As", "1b", 0.6953, 0.5, 0.936]], "relaxed_in": "r²SCAN", "starting_structure": "a calculated one from the Open Quantum Materials Database"}, "ground_state": {"method": "r²SCAN", "program": "dft", "energy_above_hull_meV_per_atom": 38, "magnetic_order": "none"}, "notes_on_the_results": {"notes": ["The plasma frequency is 1.11 eV along b, 1.06 at 16° from [101] and 0.80 at 7° from [10−1], with a root mean square of 1.00. On their own k-mesh, these sums have 0.13 states per eV and atom at the Fermi level.", "The resistivity times λ is 87.0 × 10⁻¹⁶ Ω m² along b, 110 at 19° from [101] and 187 at 10° from [10−1], with a harmonic mean of 116.", "In this method it has few carriers, whose number rests on a slight overlap of the bands, so these figures are only rough."]}, "run_times": {"this_property": ["r²SCAN single point with band energies, 5 runs (11 atoms, 240 k-points): from 26 s (bands at 117 k-points) to 2.0 min (bands at 320 k-points) on 16 vCPUs (Intel Xeon), summing to 5.3 min.", "BoltzTraP2, band interpolation and Boltzmann transport, 3 runs (11 atoms, 5 bands): from 3 s (117 irreducible k-points) to 5 s (819 irreducible k-points) on 4 vCPUs (AMD EPYC), summing to 12 s.", "Together these used 86 vCPU-minutes."]}}